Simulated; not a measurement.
{"formula": "AgCl", "space_group": "Fm-3m", "property": "the elastic constants, and the bulk, shear and Young's moduli", "method": {"name": "small strains, starting from the crystal as relaxed in r²SCAN+D3", "program": "our DFT code", "run_in": "r²SCAN+D3", "as_run": ["Our DFT code strained the relaxed crystal, in r²SCAN+D3."], "in_general": "The cell is strained slightly along each independent direction, its atoms are relaxed, and the elastic constants are read from the stresses, in the ground state's own method and magnetic order. The moduli are Hill's means for a dense polycrystal at 0 K. They say how a perfect crystal gives at first, and nothing of when it yields or breaks. Our DFT code, VASP or ABINIT gives the forces and stresses, and our own scripts fit the constants to them. Outside our DFT code they also relax the atoms, and they correct VASP's stress for its cutoff."}, "notes": ["Our DFT code strained the relaxed crystal, in r²SCAN+D3."], "caution": "Some of these results are doubtful; see the notes after them.", "structure": {"cell": {"a": 5.503}, "sites": [["Ag", "4a", 0, 0, 0], ["Cl", "4b", 0.5, 0.5, 0.5]], "relaxed_in": "r²SCAN+D3", "starting_structure": "a measured one from the Crystallography Open Database"}, "values": {"bulk_modulus_in_GPa": 54, "shear_modulus_in_GPa": 9, "Young's_modulus_in_GPa": 25}, "notes_on_the_results": {"notes": ["Elastic constants in GPa (atoms relaxed under strains of about 1%): C₁₁ = 78.6, C₁₂ = 41.9, C₄₄ = 4.9.", "A polycrystal, by Hill's mean: bulk modulus 54.2 GPa, shear modulus 8.6 GPa, Young's modulus 24.5 GPa, Poisson's ratio 0.42. The crystal is so anisotropic that the mean is only a rough guide, since Reuss's and Voigt's bounds put the shear modulus between 6.9 and 10.3 GPa."]}, "run_times": {"this_calculation": ["Our DFT code, r²SCAN+D3 relaxation in a fixed cell for the elastic constants, 2 runs (2 atoms, 432 k-points, 1 step): 3 to 7 s each on 4 vCPUs (Intel Xeon)."]}}